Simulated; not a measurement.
{"formula": "RhTaO4", "space_group": "I4_1md", "property": "Pockels effect", "method": {"name": "r²SCAN perturbation theory for χ⁽²⁾, the Raman tensors, the Born charges and the vibrations at Γ, in a clamped cell at 0 K and at low optical frequency", "program": "The DFT code, with our own scripts for combining those by Veithen, Gonze and Ghosez's formula", "known_error": "In our tests on three crystals whose gaps in r²SCAN are under 1.5 eV, CdSe's r was 0.9 times the measured one, GaAs's 1.4 times, and CuCl's had the wrong sign."}, "notes": ["r is in Voigt's notation, with x, y and z along a, b and c. Symmetry gives the entries that aren't listed, and all change sign in the inverted crystal.", "Each largest value is over all polarisations of the light and directions of the field. The field's sense, which isn't given, is the one that makes r positive, and its parts' signs follow that.", "A field E changes the refractive index n by −n³rE/2.", "The values leave out spin–orbit coupling.", "The remaining notes are on the crystal's structure and ground state.", "In our tests on compounds of Rh, Ir, Pd, Pt or Au with oxygen or a halogen, the gap in r²SCAN was typically 30 to 50% narrower than HSE06's, which may itself be too wide."], "caution": "The crystal's structure or ground state is in some doubt; see the notes after the results.", "structure": {"cell": {"a": 6.681, "c": 6.031}, "sites": [["Rh", "4a", 0, 0, 0], ["Ta", "4a", 0, 0, 0.4871], ["O", "8b", 0, 0.1972, 0.7416], ["O", "8b", 0, 0.2016, 0.2599]], "relaxed_in": "r²SCAN", "starting_structure": "a calculated one from the Materials Project"}, "values": {"largest_r_pm_per_V": 2.74, "largest_n3r_pm_per_V": 55.5, "largest_n3r_over_the_permittivity_along_the_field_pm_per_V": 2.82, "of_the_largest_r": {"light_polarised": "at θ = 90° from z, at any φ", "field": "along c", "electrons_part_pm_per_V": 2.69, "ions_part_pm_per_V": 0.05, "clamped_permittivity_along_the_field": 19.7, "vibrations_that_give_most": [{"frequency_cm-1": 456, "part_pm_per_V": 0.72, "kinetic_energy": "84% on O and 14% on Rh"}, {"frequency_cm-1": 808, "part_pm_per_V": -0.32, "kinetic_energy": "98% on O"}, {"frequency_cm-1": 639, "part_pm_per_V": -0.18, "kinetic_energy": "100% on O"}]}, "r_pm_per_V": {"r13": 2.74, "r51": -1.72, "r33": -1.06}, "electrons_parts_pm_per_V": {"r13": 2.69, "r51": 2.54, "r33": 2.19}, "ions_parts_pm_per_V": {"r13": 0.05, "r51": -4.27, "r33": -3.24}, "refractive_indices_for_light_polarised": {"across c": 2.726, "along c": 2.805}}, "ground_state": {"method": "r²SCAN", "program": "dft", "energy_above_hull_meV_per_atom": 12, "magnetic_order": "none"}, "notes_on_the_results": {"notes": ["The electrons' response keeps r²SCAN's own gap, which is about 1.5 eV on its k-mesh, though a mesh can miss the band edges. The cell is clamped, as above its acoustic resonances, so the part that a piezoelectric strain adds is left out.", "The product n³r is largest for about the same light and field as r.", "The ratio of n³r to the clamped permittivity along the field is largest for about the same light and field as r.", "The remaining notes are on the crystal's structure and ground state.", "The crystal lies 12 meV per atom above another structure of this formula, one from our own calculations in space group P-42_1m."]}, "run_times": {"this_property": ["r²SCAN DFPT Raman tensors and χ⁽²⁾ with their ground state (12 atoms, 4×4×4 k-mesh, further k-points of its own for the field's response): 62 s on 16 vCPUs (Intel Xeon).", "r²SCAN DFPT Γ-point phonons, permittivity and Born charges with their ground state (12 atoms, 192 k-points, further k-points of its own for the field's response): 4.0 min on 4 vCPUs (Intel Xeon Platinum 8175M).", "Together these used 33 vCPU-minutes."]}}